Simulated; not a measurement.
{"formula": "CsAuSnS3", "space_group": "C2/m", "property": "band gap", "method": {"name": "HSE06, without phonons or spin–orbit coupling, but for the values that name the coupling", "program": "dft", "known_error": "In our tests on 150 semiconductors to which it gave 1 to 4 eV, HSE06 missed the measured gap by 0.3 eV on average, and was up to about 1 eV too narrow in ionic ones."}, "notes": ["HSE06's band edges were sought on its k-mesh, at points where the ground state's bands lie at or near their edges, and where its own levels pointed to a narrower gap. So a place that symmetry doesn't fix is usually taken from those bands, and is only rough.", "The change that spin–orbit coupling makes to the gap is from HSE06 made self-consistent with it.", "In our tests on 16 gaps under 4 eV, HSE06 with the coupling was 0.2 eV narrower than measured on average, and it can be 1 eV narrower in an ionic crystal.", "Coordinates of k are in the reciprocal axes of the conventional cell."], "values": {"band_gap_eV": 2.52, "gap_type": "indirect", "valence_top_at": "near k = (0.07, 0, −0.14)", "conduction_bottom_at": "zone-boundary point k = (0, 0, 0.5)", "least_direct_gap_eV": 2.63, "least_direct_gap_at": "near k = (0.22, 0, −0.44)", "band_gap_with_spin_orbit_eV": 2.46, "least_direct_gap_with_spin_orbit_eV": 2.56}, "structure": {"cell": {"a": 13.696, "b": 7.508, "c": 7.73, "beta": 114.17}, "sites": [["Cs", "4i", 0.1599, 0, 0.7631], ["Au", "4g", 0, 0.2204, 0], ["Sn", "4i", 0.4221, 0, 0.6178], ["S", "4i", 0.3827, 0, 0.2772], ["S", "8j", 0.1348, 0.2251, 0.3002]], "relaxed_in": "r²SCAN+rVV10", "starting_structure": "a calculated one from the Alexandria database"}, "ground_state": {"method": "r²SCAN+rVV10", "program": "dft", "energy_above_hull_meV_per_atom": 23, "band_gap_eV": 1.91, "band_gap_with_spin_orbit_eV": 1.85, "magnetic_order": "none"}, "run_times": {"this_property": ["HSE06 single point with band energies, 2 runs (12 atoms): 10 s (16 k-points, bands at 3 k-points) and 23 s (3×3×3 k-mesh, bands at 7 k-points) on 16 vCPUs (AMD EPYC).", "HSE06+SOC single point with band energies (12 atoms, 16 k-points, bands at 3 k-points): 62 s on 16 vCPUs (AMD EPYC).", "Together these used 25 vCPU-minutes."]}}